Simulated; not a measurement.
{"material": "WGe₂ on AlAs(001)", "family": "semiconductors under one contact", "design": {"semiconductor": "AlAs", "face": "(001)", "contact": "WGe2"}, "name": "WGe₂ on AlAs(001)", "semiconductor": "AlAs", "semiconductor_face": "(001)", "contact": "WGe2", "contact_structure": "MoSi₂ type", "contact_space_group": "I4/mmm", "spin": "none, so any magnetic order is left out", "terminating_element": null, "segregated_element": null, "method": "Periodic cells of alternating semiconductor and contact, each with two interfaces and its own orientation of the contact, which takes the strain. The learned potential PET-MAD chose each cell's endings and arrangement. Our DFT code then relaxed all but the semiconductor's middle in r²SCAN (PAW, 480 eV). A barrier joins r²SCAN's Fermi level to the bulk's HSE06 band edges through the electrostatic potential in that middle, with spin–orbit coupling in the valence edge. It and the interface energy are means of the cell's two interfaces. The interface energy is against the bulk semiconductor and the strained contact, whose strain energy is the learned potential's, at the chemical potentials given, which are in the middle of any range that is left free, and against the pure element for any added atoms. That with no reservoir has each cell at the potentials that favour it least, of those that the two crystals allow. A relaxation has settled once its forces are under 0.12 eV/Å and the next step promises under 0.03 eV, or once they are under 0.35 eV/Å and two steps have gained under 0.03 eV.", "check_against_measurements": {"summary": "The calculated electron barriers were compared with 84 published values, for cleanly laid metals and a few silicides on 16 semiconductors, and their difference between two semiconductors under one contact was 0.42 eV off (root mean square), or 0.38 eV without two partly finished cases. Diamond, SiC, GaN and ZnO were then set aside, as their barriers had been 0.6 to 1.2 eV off in separate checks of changing the contact, and on the other eleven it was 0.30 eV off, against 0.58 eV for predicting none, with barriers that were 0.16 eV too low on average, and nearly 0.4 eV on ZnS, ZnTe and CdTe. The difference between two contacts on one III–V crystal was worse than predicting none, and so was that between two nitrides or other such compounds on Si or Ge. On Ge, counting a later comparison, six of the seven contacts that were calculated under 0.35 eV measure 0.49 to 0.60. The ordered alloys, InAs, GaSb, AlSb, AlP, BP, BAs, BeTe, CdSe, the polar faces of CdS, compound contacts on any of these but Si and Ge, hole barriers, interface energies and the effect of changing the face are unchecked.", "properties": {"electron barrier": {"bar": "missed, with an error in a change of 0.42 eV, against a bar of 0.40 and 1.50 for predicting no change, once two partly finished cases are counted", "least_change_taken_as_resolved": "0.45 eV"}}, "failed": {"a barrier's change between two contacts on one III–V crystal": "an error in a change of 0.22 eV, against a bar of 0.40 and 0.17 for predicting no change", "a barrier's change between two nitrides or other such compounds on Si or Ge": "an error in a change of 0.36 eV, against a bar of 0.40 and 0.26 for predicting no change"}}, "notes": ["arsenic's chemical potential is against its layers as r²SCAN relaxed them, which lie much further apart than in grey arsenic", "every interface is clean and at 0 K; the search lets the outer 3 to 4 Å of each crystal mix, which for a reactive metal can take up most or all of the contact, as that may be only 11 Å thick", "the search is short and can miss the lowest arrangement, and the barriers have no image lowering or band bending", "the k-mesh is shifted to leave out the zone's centre, so states at a band's very edge aren't sampled; a negative barrier means that the Fermi level lies in the band, and its size is rough", "VASP supplied the band edges' small steps from the k-mesh to the true extrema, and the spin–orbit shift"], "electron_barrier_eV": 0.94, "hole_barrier_eV": 1.06, "hse06_band_gap_eV": 1.99, "interface_energy_J_per_m2": 1.46, "interface_energy_with_no_reservoir_J_per_m2": 1.46, "values_are": "means over the cells", "cells_without_a_result": 0, "barrier_standard_error_eV": 0.1, "barrier_standard_error_is": "from the difference between a cell's two interfaces", "chemical_potentials_against_the_elements_eV": {"Al": -0.63, "As": -0.63, "W": 0.13, "Ge": 0.13}, "cells": [{"contact_face": "(110)", "contact_strains_percent": [2.1, -1.5], "area_angstrom2": 96.7, "formula": "Al48As48Ge60W30", "electron_barrier_eV": 1.0, "hole_barrier_eV": 0.99, "interface_energy_J_per_m2": 1.47, "rough_electron_barriers_at_the_semiconductors_upper_and_lower_faces_from_the_field_in_its_middle_eV": [1.08, 0.92], "k_mesh": [4, 2, 1], "largest_force_eV_per_angstrom": 0.095, "relaxation_settled": true, "thickest_mixed_layer_angstrom": 0.0, "contact_atoms": 90, "contact_atoms_over_3.6_angstrom_from_the_semiconductors": 60, "structure_from_the_learned_potential": {"lattice_angstrom": [[-8.028, 0.0, 0.0], [-4.014, -12.041, 0.0], [-2.02, -2.422, 37.742]], "species": ["Ge", "Ge", "Ge", "Ge", "Ge", "Ge", "Ge", "Ge", "Ge", "Ge", "W", "W", "W", "W", "W", "W", "W", "W", "W", "Ge", "Ge", "Ge", "Ge", "Ge", "Ge", "Ge", "Ge", "Ge", "W", "Ge", "As", "As", "As", "As", "As", "As", "Al", "Al", "Al", "Al", "Al", "Al", "As", "As", "As", "As", "As", "As", "Al", "Al", "Al", "Al", "Al", "Al", "As", "As", "As", "As", "As", "As", "Al", "Al", "Al", "Al", "Al", "Al", "As", "As", "As", "As", "As", "As", "Al", "Al", "Al", "Al", "Al", "Al", "As", "As", "As", "As", "As", "As", "Al", "Al", "Al", "Al", "Al", "Al", "As", "As", "As", "As", "As", "As", "Al", "Al", "Al", "Al", "Al", "Al", "As", "As", "As", "As", "As", "As", "Al", "Al", "Al", "Al", "Al", "Al", "As", "As", "As", "As", "As", "As", "Al", "Al", "Al", "Al", "Al", "Al", "Ge", "Ge", "Ge", "Ge", "Ge", "Ge", "Ge", "Ge", "Ge", "Ge", "W", "W", "W", "W", "W", "W", "W", "W", "W", "W", "Ge", "Ge", "Ge", "Ge", "Ge", "Ge", "Ge", "Ge", "Ge", "Ge", "Ge", "Ge", "Ge", "Ge", "Ge", "Ge", "Ge", "Ge", "Ge", "Ge", "W", "W", "W", "W", "W", "Ge", "Ge", "Ge", "Ge", "Ge", "Ge", "Ge", "Ge", "Ge", "Ge", "W", "W", "W", "W", "W"], "cartesian_positions_angstrom": [[-7.349, -7.659, -16.119], [-0.643, -0.364, -16.116], [-3.342, -0.408, -16.105], [-4.651, -7.616, -16.105], [-3.338, -5.228, -16.076], [-4.656, -2.797, -16.074], [-8.672, -10.019, -16.079], [-3.335, -10.045, -16.079], [-8.676, -5.19, -16.066], [-7.347, -2.836, -16.067], [-10.011, -7.618, -16.16], [-6.013, -0.401, -16.158], [-6.005, -10.031, -16.176], [-6.026, -5.214, -16.131], [-1.972, -2.808, -16.129], [-4.003, -6.406, -13.835], [-4.0, -1.613, -13.834], [-8.008, -8.869, -13.813], [-4.006, -11.191, -13.815], [-6.655, -6.433, -13.791], [-1.344, -1.596, -13.781], [-6.653, -1.506, -13.746], [-9.374, -6.518, -13.738], [-6.646, -11.241, -13.699], [-10.668, -8.775, -13.704], [-9.371, -11.288, -13.691], [-5.361, -8.825, -13.682], [-2.635, -4.004, -13.658], [-8.016, -4.008, -13.674], [-5.366, -4.022, -13.643], [-3.995, -1.894, -11.37], [-4.035, -6.133, -11.37], [-8.019, -9.446, -11.366], [-4.027, -10.63, -11.363], [-8.044, -5.223, -11.254], [-8.017, -2.808, -11.248], [-10.038, -10.034, -10.072], [-6.024, -10.038, -10.051], [-2.072, -5.914, -9.951], [-5.961, -2.114, -9.952], [-5.991, -5.92, -9.948], [-2.045, -2.109, -9.94], [-10.039, -8.01, -8.606], [-6.015, -0.017, -8.607], [-6.018, -8.01, -8.594], [-2.013, -0.018, -8.589], [-2.061, -4.016, -8.402], [-5.963, -4.015, -8.406], [-8.03, -8.041, -7.148], [-4.01, -12.028, -7.149], [-4.012, -8.012, -7.144], [-4.018, -0.018, -7.14], [-8.025, -4.014, -7.064], [-4.013, -4.015, -6.969], [-8.028, -6.045, -5.688], [-8.027, -1.983, -5.688], [-4.013, -6.056, -5.649], [-4.015, -1.975, -5.649], [-8.029, -10.046, -5.709], [-4.012, -10.025, -5.71], [-6.021, -10.034, -4.257], [-6.021, -6.021, -4.257], [-10.034, -10.034, -4.257], [-2.007, -6.021, -4.257], [-2.007, -2.007, -4.257], [-6.021, -2.007, -4.257], [-6.021, -8.028, -2.838], [-6.021, -4.014, -2.838], [-10.034, -8.028, -2.838], [-2.007, -4.014, -2.838], [-2.007, 0.0, -2.838], [-6.021, 0.0, -2.838], [-4.014, -12.041, -1.419], [-4.014, -8.028, -1.419], [-8.028, -12.041, -1.419], [-8.028, -8.028, -1.419], [-8.028, -4.014, -1.419], [-4.014, -4.014, -1.419], [-4.014, -10.034, 0.0], [-4.014, -6.021, 0.0], [-8.028, -10.034, 0.0], [-8.028, -6.021, 0.0], [-8.028, -2.007, 0.0], [-4.014, -2.007, 0.0], [-6.021, -2.007, 1.419], [-10.034, -10.034, 1.419], [-2.007, -2.007, 1.419], [-6.021, -10.034, 1.419], [-6.021, -6.021, 1.419], [-2.007, -6.021, 1.419], [-10.034, -12.041, 2.838], [-10.034, -8.028, 2.838], [-6.021, -12.041, 2.838], [-6.021, -8.028, 2.838], [-6.021, -4.014, 2.838], [-2.007, -4.014, 2.838], [-4.014, -4.014, 4.257], [-8.028, -12.041, 4.257], [-8.028, -4.014, 4.257], [-4.014, -12.041, 4.257], [-4.014, -8.028, 4.257], [-8.028, -8.028, 4.257], [-4.009, -1.994, 5.699], [-8.027, -10.035, 5.667], [-8.034, -2.011, 5.69], [-4.013, -10.035, 5.67], [-4.006, -6.017, 5.69], [-8.031, -6.034, 5.698], [-10.027, -10.038, 7.073], [-6.027, -10.027, 7.072], [-6.015, -6.024, 7.1], [-6.026, -2.003, 7.102], [-10.036, -6.031, 7.128], [-2.003, -1.992, 7.13], [-6.022, -4.016, 8.527], [-10.076, -12.027, 8.534], [-5.984, -8.042, 8.534], [-2.008, -4.013, 8.558], [-10.061, -8.071, 8.554], [-5.997, -11.993, 8.553], [-4.034, -0.091, 9.919], [-8.011, -7.932, 9.922], [-8.011, -3.59, 9.945], [-4.033, -4.439, 9.944], [-4.007, -11.457, 9.984], [-4.024, -8.588, 9.989], [-9.373, -10.075, 12.148], [-6.674, -10.003, 12.157], [-9.386, -5.265, 12.169], [-2.65, -2.776, 12.172], [-5.369, -2.839, 12.192], [-1.403, -0.496, 12.19], [-6.668, -5.195, 12.204], [-2.606, -7.546, 12.192], [-6.631, -0.423, 12.222], [-5.41, -7.609, 12.222], [-4.01, -10.032, 12.225], [-4.012, -5.218, 12.377], [-8.023, -2.817, 12.379], [-4.013, -0.406, 12.419], [-8.023, -7.627, 12.422], [-10.051, -11.234, 14.627], [-5.999, -8.842, 14.629], [-6.018, -4.019, 14.658], [-10.04, -6.428, 14.652], [-1.997, -1.609, 14.65], [-4.671, -11.22, 14.536], [-3.349, -8.858, 14.54], [-3.345, -4.033, 14.58], [-8.69, -4.008, 14.58], [-8.69, -8.834, 14.592], [-7.357, -11.247, 14.592], [-7.362, -1.628, 14.604], [-4.672, -6.413, 14.604], [-4.67, -1.61, 14.611], [-7.364, -6.431, 14.617], [-2.661, -7.604, 16.94], [-6.674, -5.193, 16.953], [-2.657, -2.785, 16.946], [-6.675, -0.371, 16.934], [-6.67, -10.007, 16.939], [-9.377, -5.259, 16.95], [-5.36, -2.852, 16.953], [-1.345, -0.437, 16.933], [-9.377, -10.073, 16.94], [-5.359, -7.669, 16.942], [-8.024, -2.822, 16.96], [-4.015, -0.402, 16.95], [-4.012, -10.038, 16.948], [-8.023, -7.637, 16.956], [-4.014, -5.221, 16.962], [-8.682, -8.804, 19.292], [-4.666, -6.399, 19.296], [-8.68, -3.995, 19.293], [-4.669, -1.579, 19.282], [-4.663, -11.216, 19.279], [-7.369, -6.466, 19.298], [-3.354, -4.06, 19.296], [-7.37, -1.645, 19.285], [-7.364, -11.281, 19.282], [-3.355, -8.869, 19.286], [-6.017, -4.028, 19.298], [-2.004, -1.609, 19.28], [-10.033, -11.249, 19.28], [-6.022, -8.833, 19.293], [-10.033, -6.433, 19.292]]}, "structure_relaxed_in_r2scan": {"lattice_angstrom": [[-8.028, 0.0, 0.0], [-4.014, -12.041, 0.0], [-2.025, -2.414, 37.737]], "species": ["Ge", "Ge", "Ge", "Ge", "Ge", "Ge", "Ge", "Ge", "Ge", "Ge", "W", "W", "W", "W", "W", "W", "W", "W", "W", "Ge", "Ge", "Ge", "Ge", "Ge", "Ge", "Ge", "Ge", "Ge", "W", "Ge", "As", "As", "As", "As", "As", "As", "Al", "Al", "Al", "Al", "Al", "Al", "As", "As", "As", "As", "As", "As", "Al", "Al", "Al", "Al", "Al", "Al", "As", "As", "As", "As", "As", "As", "Al", "Al", "Al", "Al", "Al", "Al", "As", "As", "As", "As", "As", "As", "Al", "Al", "Al", "Al", "Al", "Al", "As", "As", "As", "As", "As", "As", "Al", "Al", "Al", "Al", "Al", "Al", "As", "As", "As", "As", "As", "As", "Al", "Al", "Al", "Al", "Al", "Al", "As", "As", "As", "As", "As", "As", "Al", "Al", "Al", "Al", "Al", "Al", "As", "As", "As", "As", "As", "As", "Al", "Al", "Al", "Al", "Al", "Al", "Ge", "Ge", "Ge", "Ge", "Ge", "Ge", "Ge", "Ge", "Ge", "Ge", "W", "W", "W", "W", "W", "W", "W", "W", "W", "W", "Ge", "Ge", "Ge", "Ge", "Ge", "Ge", "Ge", "Ge", "Ge", "Ge", "Ge", "Ge", "Ge", "Ge", "Ge", "Ge", "Ge", "Ge", "Ge", "Ge", "W", "W", "W", "W", "W", "Ge", "Ge", "Ge", "Ge", "Ge", "Ge", "Ge", "Ge", "Ge", "Ge", "W", "W", "W", "W", "W"], "cartesian_positions_angstrom": [[-7.335, -7.647, -16.087], [-0.654, -0.385, -16.088], [-3.333, -0.413, -16.081], [-4.657, -7.621, -16.08], [-3.332, -5.225, -16.074], [-4.661, -2.81, -16.07], [-8.676, -10.024, -16.043], [-3.329, -10.052, -16.047], [-8.675, -5.2, -16.046], [-7.346, -2.834, -16.044], [-10.005, -7.635, -16.125], [-6.012, -0.4, -16.121], [-6.001, -10.035, -16.09], [-6.019, -5.204, -16.102], [-1.975, -2.828, -16.105], [-3.988, -6.411, -13.84], [-4.005, -1.621, -13.838], [-8.015, -8.826, -13.789], [-3.989, -11.252, -13.795], [-6.635, -6.408, -13.74], [-1.361, -1.621, -13.736], [-6.646, -1.528, -13.709], [-9.377, -6.504, -13.704], [-6.642, -11.241, -13.683], [-10.665, -8.752, -13.685], [-9.368, -11.321, -13.663], [-5.363, -8.826, -13.654], [-2.629, -3.991, -13.687], [-8.012, -4.019, -13.655], [-5.365, -4.042, -13.678], [-3.981, -2.046, -11.37], [-4.042, -5.984, -11.371], [-8.014, -9.579, -11.401], [-4.06, -10.474, -11.413], [-8.047, -5.231, -11.24], [-8.006, -2.8, -11.243], [-10.05, -10.026, -10.076], [-6.036, -10.039, -10.028], [-2.082, -5.913, -9.941], [-5.945, -2.114, -9.945], [-5.989, -5.908, -9.936], [-2.036, -2.123, -9.934], [-10.03, -8.012, -8.613], [-6.034, -0.011, -8.621], [-6.027, -8.007, -8.599], [-2.005, -0.025, -8.596], [-2.045, -4.019, -8.389], [-5.98, -4.009, -8.393], [-8.03, -8.04, -7.145], [-4.014, -12.029, -7.145], [-4.014, -8.013, -7.155], [-4.022, -0.013, -7.158], [-8.026, -4.014, -7.041], [-4.014, -4.013, -6.971], [-8.028, -6.051, -5.68], [-8.027, -1.977, -5.68], [-4.013, -6.06, -5.654], [-4.016, -1.966, -5.655], [-8.03, -10.048, -5.713], [-4.012, -10.022, -5.712], [-6.021, -10.034, -4.257], [-6.021, -6.021, -4.257], [-10.034, -10.034, -4.257], [-2.007, -6.021, -4.257], [-2.007, -2.007, -4.257], [-6.021, -2.007, -4.257], [-6.021, -8.028, -2.838], [-6.021, -4.014, -2.838], [-10.034, -8.028, -2.838], [-2.007, -4.014, -2.838], [-2.007, 0.0, -2.838], [-6.021, 0.0, -2.838], [-4.014, -12.041, -1.419], [-4.014, -8.028, -1.419], [-8.028, -12.041, -1.419], [-8.028, -8.028, -1.419], [-8.028, -4.014, -1.419], [-4.014, -4.014, -1.419], [-4.014, -10.034, 0.0], [-4.014, -6.021, 0.0], [-8.028, -10.034, 0.0], [-8.028, -6.021, 0.0], [-8.028, -2.007, 0.0], [-4.014, -2.007, 0.0], [-6.021, -2.007, 1.419], [-10.034, -10.034, 1.419], [-2.007, -2.007, 1.419], [-6.021, -10.034, 1.419], [-6.021, -6.021, 1.419], [-2.007, -6.021, 1.419], [-10.034, -12.041, 2.838], [-10.034, -8.028, 2.838], [-6.021, -12.041, 2.838], [-6.021, -8.028, 2.838], [-6.021, -4.014, 2.838], [-2.007, -4.014, 2.838], [-4.014, -4.014, 4.257], [-8.028, -12.041, 4.257], [-8.028, -4.014, 4.257], [-4.014, -12.041, 4.257], [-4.014, -8.028, 4.257], [-8.028, -8.028, 4.257], [-4.006, -1.998, 5.684], [-8.027, -10.034, 5.664], [-8.038, -2.01, 5.678], [-4.013, -10.035, 5.669], [-4.003, -6.018, 5.678], [-8.034, -6.03, 5.684], [-10.026, -10.036, 7.083], [-6.028, -10.033, 7.084], [-6.015, -6.027, 7.086], [-6.025, -2.002, 7.086], [-10.034, -6.028, 7.124], [-2.006, -2.001, 7.124], [-6.02, -4.014, 8.505], [-10.073, -12.037, 8.522], [-5.979, -8.033, 8.523], [-2.007, -4.015, 8.561], [-10.059, -8.056, 8.547], [-5.994, -12.014, 8.547], [-4.035, -0.137, 9.94], [-8.005, -7.896, 9.941], [-7.995, -3.577, 9.956], [-4.046, -4.454, 9.957], [-4.001, -11.533, 10.027], [-4.023, -8.532, 10.031], [-9.377, -10.09, 12.126], [-6.671, -9.995, 12.125], [-9.395, -5.281, 12.132], [-2.644, -2.765, 12.133], [-5.387, -2.844, 12.159], [-1.416, -0.507, 12.154], [-6.652, -5.2, 12.156], [-2.595, -7.541, 12.157], [-6.601, -0.428, 12.195], [-5.438, -7.613, 12.194], [-4.01, -10.041, 12.224], [-4.015, -5.239, 12.378], [-8.023, -2.807, 12.381], [-4.009, -0.424, 12.446], [-8.029, -7.62, 12.448], [-10.052, -11.235, 14.652], [-5.998, -8.851, 14.651], [-6.019, -4.021, 14.671], [-10.044, -6.429, 14.677], [-1.994, -1.616, 14.674], [-4.675, -11.232, 14.515], [-3.348, -8.853, 14.517], [-3.342, -4.024, 14.558], [-8.696, -4.021, 14.559], [-8.697, -8.847, 14.592], [-7.353, -11.239, 14.59], [-7.359, -1.62, 14.595], [-4.68, -6.424, 14.594], [-4.683, -1.618, 14.614], [-7.355, -6.425, 14.614], [-2.66, -7.609, 16.942], [-6.678, -5.19, 16.96], [-2.657, -2.786, 16.951], [-6.677, -0.372, 16.947], [-6.669, -10.011, 16.953], [-9.384, -5.26, 16.956], [-5.367, -2.849, 16.961], [-1.349, -0.438, 16.936], [-9.38, -10.075, 16.956], [-5.36, -7.671, 16.945], [-8.022, -2.828, 16.988], [-4.016, -0.403, 16.969], [-4.011, -10.04, 16.984], [-8.018, -7.643, 16.971], [-4.022, -5.218, 16.979], [-8.68, -8.802, 19.302], [-4.667, -6.398, 19.295], [-8.687, -3.99, 19.31], [-4.668, -1.575, 19.299], [-4.664, -11.216, 19.293], [-7.375, -6.465, 19.298], [-3.36, -4.06, 19.302], [-7.375, -1.643, 19.297], [-7.37, -11.284, 19.296], [-3.355, -8.87, 19.3], [-6.017, -4.026, 19.316], [-2.012, -1.602, 19.296], [-10.024, -11.259, 19.299], [-6.025, -8.829, 19.312], [-10.036, -6.434, 19.289]]}}, {"contact_face": "(110)", "contact_strains_percent": [2.5, -1.9], "area_angstrom2": 96.7, "formula": "Al48As48Ge60W30", "electron_barrier_eV": 0.87, "hole_barrier_eV": 1.12, "interface_energy_J_per_m2": 1.46, "rough_electron_barriers_at_the_semiconductors_upper_and_lower_faces_from_the_field_in_its_middle_eV": [1.05, 0.69], "k_mesh": [4, 2, 1], "largest_force_eV_per_angstrom": 0.041, "relaxation_settled": true, "thickest_mixed_layer_angstrom": 0.0, "contact_atoms": 90, "contact_atoms_over_3.6_angstrom_from_the_semiconductors": 60, "structure_from_the_learned_potential": {"lattice_angstrom": [[-8.028, 0.0, 0.0], [-4.014, -12.041, 0.0], [-0.0, 1.199, 37.701]], "species": ["Ge", "Ge", "Ge", "Ge", "Ge", "Ge", "Ge", "Ge", "Ge", "Ge", "W", "W", "W", "W", "W", "W", "W", "W", "W", "Ge", "Ge", "Ge", "Ge", "Ge", "Ge", "W", "Ge", "Ge", "Ge", "Ge", "As", "As", "As", "As", "As", "As", "Al", "Al", "Al", "Al", "Al", "Al", "As", "As", "As", "As", "As", "As", "Al", "Al", "Al", "Al", "Al", "Al", "As", "As", "As", "As", "As", "As", "Al", "Al", "Al", "Al", "Al", "Al", "As", "As", "As", "As", "As", "As", "Al", "Al", "Al", "Al", "Al", "Al", "As", "As", "As", "As", "As", "As", "Al", "Al", "Al", "Al", "Al", "Al", "As", "As", "As", "As", "As", "As", "Al", "Al", "Al", "Al", "Al", "Al", "As", "As", "As", "As", "As", "As", "Al", "Al", "Al", "Al", "Al", "Al", "As", "As", "As", "As", "As", "As", "Al", "Al", "Al", "Al", "Al", "Al", "Ge", "Ge", "Ge", "Ge", "Ge", "Ge", "Ge", "Ge", "Ge", "Ge", "W", "W", "W", "W", "W", "W", "W", "W", "W", "W", "Ge", "Ge", "Ge", "Ge", "Ge", "Ge", "Ge", "Ge", "Ge", "Ge", "Ge", "Ge", "Ge", "Ge", "Ge", "Ge", "Ge", "Ge", "Ge", "Ge", "W", "W", "W", "W", "W", "Ge", "Ge", "Ge", "Ge", "Ge", "Ge", "Ge", "Ge", "Ge", "Ge", "W", "W", "W", "W", "W"], "cartesian_positions_angstrom": [[-5.337, -9.639, -16.06], [-1.324, -2.409, -16.058], [-10.713, -9.639, -16.062], [-6.7, -2.408, -16.059], [-9.352, -7.224, -16.059], [-5.337, -4.827, -16.053], [-6.699, -7.222, -16.059], [-2.685, -4.826, -16.054], [-5.319, -0.004, -16.0], [-2.704, -0.002, -15.998], [-4.01, -2.404, -16.085], [-8.024, -9.64, -16.089], [-4.01, -7.218, -16.099], [-8.024, -0.001, -16.08], [-8.024, -4.827, -16.091], [-8.025, -7.221, -13.799], [-4.009, -9.642, -13.788], [-4.008, -4.827, -13.792], [-8.024, -2.396, -13.787], [-2.68, -2.472, -13.709], [-6.693, -9.578, -13.711], [-9.355, -9.579, -13.713], [-5.341, -2.469, -13.711], [-2.689, -7.264, -13.68], [-6.687, -0.002, -13.657], [-4.009, 0.0, -13.669], [-6.702, -4.784, -13.677], [-5.332, -7.261, -13.679], [-1.334, -0.002, -13.654], [-9.345, -4.786, -13.676], [-8.031, -6.455, -11.403], [-4.017, -5.578, -11.396], [-8.029, -2.042, -11.34], [-4.019, -9.998, -11.343], [-8.03, -10.815, -11.261], [-4.016, -1.233, -11.262], [-6.024, -6.02, -10.056], [-2.011, -6.02, -10.055], [-6.061, -1.89, -9.936], [-1.972, -1.891, -9.938], [-10.078, -10.153, -9.937], [-5.987, -10.153, -9.937], [-10.03, -8.047, -8.61], [-6.028, -8.047, -8.609], [-6.016, -3.994, -8.607], [-2.013, -3.993, -8.608], [-6.062, -0.001, -8.386], [-1.964, -0.002, -8.387], [-4.015, -8.041, -7.154], [-8.028, -4.001, -7.153], [-8.029, -8.016, -7.145], [-4.014, -4.027, -7.143], [-8.026, -12.042, -7.042], [-4.013, -12.042, -6.967], [-8.028, -6.009, -5.714], [-8.028, -2.046, -5.656], [-4.014, -6.035, -5.714], [-4.014, -2.036, -5.682], [-8.028, -10.007, -5.682], [-4.014, -9.996, -5.656], [-6.021, -10.034, -4.257], [-6.021, -6.021, -4.257], [-10.034, -10.034, -4.257], [-2.007, -6.021, -4.257], [-2.007, -2.007, -4.257], [-6.021, -2.007, -4.257], [-6.021, -8.028, -2.838], [-6.021, -4.014, -2.838], [-10.034, -8.028, -2.838], [-2.007, -4.014, -2.838], [-2.007, 0.0, -2.838], [-6.021, 0.0, -2.838], [-4.014, -12.041, -1.419], [-4.014, -8.028, -1.419], [-8.028, -12.041, -1.419], [-8.028, -8.028, -1.419], [-8.028, -4.014, -1.419], [-4.014, -4.014, -1.419], [-4.014, -10.034, 0.0], [-4.014, -6.021, 0.0], [-8.028, -10.034, 0.0], [-8.028, -6.021, 0.0], [-8.028, -2.007, 0.0], [-4.014, -2.007, 0.0], [-6.021, -2.007, 1.419], [-10.034, -10.034, 1.419], [-2.007, -2.007, 1.419], [-6.021, -10.034, 1.419], [-6.021, -6.021, 1.419], [-2.007, -6.021, 1.419], [-10.034, -12.041, 2.838], [-10.034, -8.028, 2.838], [-6.021, -12.041, 2.838], [-6.021, -8.028, 2.838], [-6.021, -4.014, 2.838], [-2.007, -4.014, 2.838], [-4.014, -4.014, 4.257], [-8.028, -12.041, 4.257], [-8.028, -4.014, 4.257], [-4.014, -12.041, 4.257], [-4.014, -8.028, 4.257], [-8.028, -8.028, 4.257], [-4.013, -2.004, 5.69], [-8.026, -10.024, 5.702], [-8.027, -2.018, 5.7], [-4.013, -10.038, 5.69], [-4.013, -6.021, 5.666], [-8.027, -6.021, 5.664], [-6.026, -6.019, 7.065], [-10.027, -6.02, 7.066], [-2.012, -2.013, 7.116], [-6.014, -2.014, 7.116], [-6.013, -10.025, 7.117], [-10.04, -10.026, 7.117], [-2.007, -0.0, 8.546], [-6.022, -0.001, 8.546], [-5.988, -7.992, 8.538], [-2.04, -4.047, 8.538], [-5.988, -4.048, 8.538], [-10.069, -7.993, 8.539], [-8.028, -8.081, 9.908], [-8.028, -3.955, 9.908], [-4.015, -0.366, 9.955], [-4.014, -11.68, 9.957], [-4.014, -4.581, 9.975], [-4.016, -7.448, 9.974], [-9.33, -6.026, 12.136], [-6.72, -6.028, 12.141], [-9.334, -10.826, 12.164], [-1.306, -1.226, 12.166], [-6.716, -10.829, 12.172], [-6.716, -1.225, 12.17], [-5.351, -3.565, 12.19], [-5.35, -8.489, 12.191], [-2.673, -3.566, 12.192], [-10.704, -8.487, 12.192], [-4.012, -6.022, 12.222], [-4.012, -1.208, 12.363], [-4.011, -10.842, 12.367], [-8.026, -8.436, 12.396], [-8.025, -3.613, 12.397], [-4.011, -3.628, 14.605], [-4.011, -8.42, 14.606], [-8.025, -6.025, 14.614], [-8.025, -1.202, 14.637], [-8.025, -10.847, 14.64], [-2.69, -6.026, 14.524], [-5.335, -6.027, 14.526], [-10.707, -10.852, 14.584], [-2.681, -1.2, 14.581], [-5.344, -1.201, 14.582], [-5.344, -10.851, 14.586], [-6.692, -8.431, 14.597], [-6.691, -3.622, 14.597], [-1.334, -3.621, 14.597], [-9.361, -8.431, 14.597], [-9.341, -6.028, 16.922], [-5.323, -8.434, 16.934], [-9.34, -10.842, 16.948], [-1.313, -1.211, 16.94], [-5.322, -3.62, 16.933], [-6.712, -6.027, 16.922], [-10.73, -8.434, 16.934], [-6.714, -10.842, 16.949], [-6.713, -1.211, 16.941], [-2.703, -3.62, 16.934], [-4.011, -6.026, 16.932], [-8.025, -8.434, 16.95], [-4.011, -10.839, 16.957], [-4.011, -1.214, 16.949], [-8.025, -3.618, 16.949], [-9.337, -8.438, 19.287], [-5.324, -10.845, 19.304], [-5.323, -1.211, 19.289], [-1.31, -3.621, 19.287], [-5.323, -6.029, 19.276], [-6.713, -8.437, 19.288], [-10.727, -10.844, 19.305], [-2.7, -1.21, 19.29], [-6.713, -3.62, 19.288], [-2.701, -6.029, 19.277], [-4.011, -8.434, 19.294], [-8.024, -10.844, 19.304], [-8.025, -1.213, 19.296], [-4.011, -3.616, 19.292], [-8.024, -6.03, 19.284]]}, "structure_relaxed_in_r2scan": {"lattice_angstrom": [[-8.028, 0.0, 0.0], [-4.014, -12.041, 0.0], [-0.015, 1.199, 37.636]], "species": ["Ge", "Ge", "Ge", "Ge", "Ge", "Ge", "Ge", "Ge", "Ge", "Ge", "W", "W", "W", "W", "W", "W", "W", "W", "W", "Ge", "Ge", "Ge", "Ge", "Ge", "Ge", "W", "Ge", "Ge", "Ge", "Ge", "As", "As", "As", "As", "As", "As", "Al", "Al", "Al", "Al", "Al", "Al", "As", "As", "As", "As", "As", "As", "Al", "Al", "Al", "Al", "Al", "Al", "As", "As", "As", "As", "As", "As", "Al", "Al", "Al", "Al", "Al", "Al", "As", "As", "As", "As", "As", "As", "Al", "Al", "Al", "Al", "Al", "Al", "As", "As", "As", "As", "As", "As", "Al", "Al", "Al", "Al", "Al", "Al", "As", "As", "As", "As", "As", "As", "Al", "Al", "Al", "Al", "Al", "Al", "As", "As", "As", "As", "As", "As", "Al", "Al", "Al", "Al", "Al", "Al", "As", "As", "As", "As", "As", "As", "Al", "Al", "Al", "Al", "Al", "Al", "Ge", "Ge", "Ge", "Ge", "Ge", "Ge", "Ge", "Ge", "Ge", "Ge", "W", "W", "W", "W", "W", "W", "W", "W", "W", "W", "Ge", "Ge", "Ge", "Ge", "Ge", "Ge", "Ge", "Ge", "Ge", "Ge", "Ge", "Ge", "Ge", "Ge", "Ge", "Ge", "Ge", "Ge", "Ge", "Ge", "W", "W", "W", "W", "W", "Ge", "Ge", "Ge", "Ge", "Ge", "Ge", "Ge", "Ge", "Ge", "Ge", "W", "W", "W", "W", "W"], "cartesian_positions_angstrom": [[-5.328, -9.632, -15.986], [-1.317, -2.411, -15.978], [-10.695, -9.632, -15.982], [-6.683, -2.409, -15.984], [-9.349, -7.228, -15.961], [-5.334, -4.812, -15.963], [-6.675, -7.231, -15.964], [-2.661, -4.813, -15.955], [-5.311, 0.001, -15.977], [-2.687, -0.0, -15.978], [-4.001, -2.394, -16.04], [-8.012, -9.646, -16.042], [-4.0, -7.204, -15.966], [-8.013, -0.002, -16.057], [-8.014, -4.837, -15.965], [-8.009, -7.3, -13.735], [-4.0, -9.699, -13.733], [-4.001, -4.741, -13.731], [-8.011, -2.343, -13.731], [-2.676, -2.452, -13.613], [-6.684, -9.587, -13.626], [-9.339, -9.585, -13.611], [-5.331, -2.46, -13.619], [-2.686, -7.311, -13.549], [-6.661, 0.001, -13.692], [-3.999, 0.0, -13.64], [-6.7, -4.741, -13.562], [-5.311, -7.313, -13.535], [-1.337, -0.001, -13.691], [-9.322, -4.726, -13.519], [-8.042, -6.32, -11.429], [-4.026, -5.727, -11.43], [-8.023, -1.472, -11.298], [-4.012, -10.566, -11.299], [-8.026, -10.812, -11.227], [-4.009, -1.227, -11.226], [-6.034, -6.014, -10.046], [-2.018, -6.028, -10.044], [-6.057, -1.849, -9.905], [-1.963, -1.853, -9.907], [-10.074, -10.191, -9.905], [-5.98, -10.189, -9.906], [-10.038, -8.061, -8.628], [-6.025, -8.054, -8.634], [-6.022, -3.981, -8.63], [-2.01, -3.987, -8.633], [-6.027, 0.0, -8.322], [-1.998, -0.0, -8.326], [-4.019, -8.037, -7.164], [-8.03, -4.005, -7.164], [-8.029, -8.028, -7.164], [-4.014, -4.013, -7.164], [-8.025, -12.041, -6.974], [-4.013, -12.041, -6.955], [-8.028, -6.017, -5.729], [-8.028, -2.055, -5.656], [-4.014, -6.024, -5.729], [-4.014, -2.052, -5.664], [-8.028, -9.989, -5.664], [-4.015, -9.986, -5.656], [-6.021, -10.034, -4.257], [-6.021, -6.021, -4.257], [-10.034, -10.034, -4.257], [-2.007, -6.021, -4.257], [-2.007, -2.007, -4.257], [-6.021, -2.007, -4.257], [-6.021, -8.028, -2.838], [-6.021, -4.014, -2.838], [-10.034, -8.028, -2.838], [-2.007, -4.014, -2.838], [-2.007, 0.0, -2.838], [-6.021, 0.0, -2.838], [-4.014, -12.041, -1.419], [-4.014, -8.028, -1.419], [-8.028, -12.041, -1.419], [-8.028, -8.028, -1.419], [-8.028, -4.014, -1.419], [-4.014, -4.014, -1.419], [-4.014, -10.034, 0.0], [-4.014, -6.021, 0.0], [-8.028, -10.034, 0.0], [-8.028, -6.021, 0.0], [-8.028, -2.007, 0.0], [-4.014, -2.007, 0.0], [-6.021, -2.007, 1.419], [-10.034, -10.034, 1.419], [-2.007, -2.007, 1.419], [-6.021, -10.034, 1.419], [-6.021, -6.021, 1.419], [-2.007, -6.021, 1.419], [-10.034, -12.041, 2.838], [-10.034, -8.028, 2.838], [-6.021, -12.041, 2.838], [-6.021, -8.028, 2.838], [-6.021, -4.014, 2.838], [-2.007, -4.014, 2.838], [-4.014, -4.014, 4.257], [-8.028, -12.041, 4.257], [-8.028, -4.014, 4.257], [-4.014, -12.041, 4.257], [-4.014, -8.028, 4.257], [-8.028, -8.028, 4.257], [-4.014, -2.005, 5.678], [-8.027, -10.026, 5.688], [-8.028, -2.015, 5.688], [-4.013, -10.036, 5.678], [-4.014, -6.02, 5.664], [-8.028, -6.02, 5.656], [-6.031, -6.02, 7.076], [-10.024, -6.02, 7.077], [-2.013, -2.018, 7.112], [-6.015, -2.018, 7.112], [-6.014, -10.025, 7.112], [-10.04, -10.024, 7.112], [-2.008, -0.001, 8.532], [-6.02, -0.0, 8.53], [-5.984, -8.002, 8.528], [-2.043, -4.04, 8.531], [-5.986, -4.04, 8.53], [-10.069, -8.001, 8.529], [-8.026, -8.114, 9.921], [-8.028, -3.93, 9.924], [-4.015, -0.328, 9.972], [-4.013, -11.716, 9.97], [-4.015, -4.505, 10.028], [-4.012, -7.534, 10.025], [-9.331, -6.026, 12.107], [-6.726, -6.024, 12.106], [-9.34, -10.817, 12.122], [-1.313, -1.236, 12.13], [-6.714, -10.816, 12.128], [-6.715, -1.234, 12.124], [-5.361, -3.559, 12.156], [-5.36, -8.495, 12.154], [-2.666, -3.556, 12.158], [-10.694, -8.493, 12.151], [-4.014, -6.024, 12.244], [-4.012, -1.208, 12.364], [-4.015, -10.844, 12.363], [-8.027, -8.441, 12.417], [-8.028, -3.611, 12.422], [-4.014, -3.639, 14.612], [-4.014, -8.412, 14.611], [-8.028, -6.024, 14.623], [-8.028, -1.2, 14.638], [-8.027, -10.854, 14.637], [-2.68, -6.026, 14.511], [-5.348, -6.025, 14.51], [-10.702, -10.846, 14.555], [-2.674, -1.207, 14.56], [-5.352, -1.207, 14.558], [-5.352, -10.846, 14.558], [-6.684, -8.434, 14.583], [-6.685, -3.617, 14.589], [-1.344, -3.617, 14.59], [-9.37, -8.435, 14.582], [-9.342, -6.025, 16.925], [-5.322, -8.431, 16.93], [-9.339, -10.844, 16.927], [-1.312, -1.211, 16.932], [-5.323, -3.621, 16.94], [-6.713, -6.023, 16.925], [-10.732, -8.432, 16.93], [-6.716, -10.842, 16.928], [-6.715, -1.21, 16.932], [-2.704, -3.62, 16.94], [-4.013, -6.021, 16.959], [-8.027, -8.426, 16.961], [-4.013, -10.837, 16.964], [-4.014, -1.226, 16.963], [-8.028, -3.62, 16.972], [-9.338, -8.435, 19.286], [-5.322, -10.844, 19.28], [-5.323, -1.208, 19.285], [-1.311, -3.621, 19.306], [-5.323, -6.026, 19.294], [-6.717, -8.433, 19.285], [-10.732, -10.843, 19.28], [-2.704, -1.207, 19.287], [-6.718, -3.619, 19.306], [-2.704, -6.025, 19.296], [-4.013, -8.409, 19.288], [-8.027, -10.841, 19.26], [-8.028, -1.236, 19.286], [-4.013, -3.628, 19.307], [-8.028, -6.017, 19.297]]}}], "run_times": ["structure search with the learned potential PET-MAD, 4 runs (154 to 186 atoms): 634 to 1,151 s each on 16 vCPUs (AMD EPYC, Intel Xeon).", "r²SCAN relaxation in our DFT code, 2 runs (186 atoms): 413 to 600 s each on 16 vCPUs (AMD EPYC).", "r²SCAN single point in our DFT code (186 atoms): 282 s on 60 vCPUs (AMD EPYC).", "r²SCAN single point in our DFT code (186 atoms): 101 s on 60 vCPUs (AMD EPYC)."]}